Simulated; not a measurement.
{"formula": "Rb2Cu3CrF12", "space_group": "C2/m", "property": "magnetic ground state among collinear orders", "method": {"name": "r²SCAN+U (U = 3 eV on Cu and 1 eV on Cr)", "program": "dft", "known_error": "On oxides and halides with a U in our tests, it told rightly whether a magnet has a net moment or is an antiferromagnet in 158 of 184, missed measured ordered moments by 0.3 μB on average, and gave an order to 10 of 11 that really have none. Its competing phases and elements may have used any of our builds. Put on one zero, their energies agreed within 0.13 meV per atom in nine of ten, but about one magnetic run in fifty ended in another state."}, "notes": ["The moments are spins alone, and a site's is that within a sphere whose radius is about 0.4 of its atom's shortest bond.", "A label such as Cu1 counts that element's sites, in the structure's order.", "In our tests on five chlorides and bromides, the gap in r²SCAN with a U was up to 1.5 eV too narrow. We have tested no fluoride, whose gap may be several eV too narrow.", "With a U, an order of the d orbitals can distort a crystal far more than it really does."], "caution": "Some of these results are doubtful; see the notes after them.", "structure": {"cell": {"a": 12.067, "b": 6.941, "c": 7.672, "beta": 121.77}, "sites": [["Rb", "4i", 0.3901, 0, 0.6703], ["Cu", "2a", 0, 0, 0], ["Cu", "4e", 0.25, 0.25, 0], ["Cr", "2c", 0, 0, 0.5], ["F", "4i", 0.0706, 0, 0.3391], ["F", "4i", 0.3258, 0, 0.0783], ["F", "8j", 0.1162, 0.1876, 0.6563], ["F", "8j", 0.125, 0.2008, 0.0747]], "relaxed_in": "r²SCAN+U (U = 3 eV on Cu and 1 eV on Cr)", "starting_structure": "a calculated one from the Alexandria database"}, "values": {"magnetic_order": "ferrimagnetic", "kind_of_order_is_decided_in_this_method": false, "net_moment_μB_per_formula_unit": 3.0, "magnetisation_T": 0.13, "site_moments_μB": {"Cu1": -0.8, "Cu2": 0.8, "Cr": 1.64, "F2": 0.09}, "list_of_orders": [{"order": "the ground state's order (spins opposed in none of the Cu2–Cu2 pairs at 3.47 Å, all of the Cu1–Cu2 pairs at 3.48 Å, none of the Cr–Cu2 pairs at 3.83 Å, all of the Cr–Cu1 pairs at 3.84 Å and none of the Cu2–Cu2 pairs at 6.03 Å)", "energy_meV_per_magnetic_atom": -13.3}, {"order": "spins opposed in none of the Cu2–Cu2 pairs at 3.47 Å, all of the Cu1–Cu2 pairs at 3.48 Å, all of the Cr–Cu2 pairs at 3.83 Å, none of the Cr–Cu1 pairs at 3.84 Å and none of the Cu2–Cu2 pairs at 6.03 Å", "energy_meV_per_magnetic_atom": -12.8}, {"order": "spins opposed in all of the Cu2–Cu2 pairs at 3.47 Å, half of the Cu1–Cu2 pairs at 3.48 Å, half of the Cr–Cu2 pairs at 3.83 Å, none of the Cr–Cu1 pairs at 3.84 Å and all of the Cu2–Cu2 pairs at 6.03 Å", "energy_meV_per_magnetic_atom": -12.6}, {"order": "Cr opposed to Cu (spins opposed in none of the Cu2–Cu2 pairs at 3.47 Å, none of the Cu1–Cu2 pairs at 3.48 Å, all of the Cr–Cu2 pairs at 3.83 Å, all of the Cr–Cu1 pairs at 3.84 Å and none of the Cu2–Cu2 pairs at 6.03 Å)", "energy_meV_per_magnetic_atom": -2.5}, {"order": "parallel spins", "energy_meV_per_magnetic_atom": 0}]}, "ground_state": {"method": "r²SCAN+U", "program": "dft", "energy_above_hull_meV_per_atom": 20}, "notes_on_the_results": {"notes": ["By their coarse meshes of k-points, the list's energies can be several meV off.", "The crystal's structure is within 0.1 Å of space group R-3m.", "The crystal's relaxation began in space group R-3m with 18 atoms in the primitive cell, and didn't keep that symmetry.", "The magnetic order is undecided, since the lowest states are too close to rank with confidence. One of them has a net moment of 1.0 μB per formula unit, and the values are for another. Spins are opposed in all of the Cu1–Cu2 pairs at 3.48 Å and in none of the Cr–Cu2 pairs at 3.83 Å.", "This is the lowest state found from 20 collinear starts. The list's distances and energies, per Cu or Cr atom, are from rougher runs with fewer k-points, on the structure relaxed from parallel spins. With the full k-points, and relaxed only where that promised a gain, this state lies 13.3 meV per Cu or Cr atom below parallel spins. Relaxing this order promised next to no gain, so its structure is the one to which the parallel start relaxed. The list leaves out further states, from −12.4 up.", "The electrons with a U may settle in several states, and this is the lowest that a search found in this cell. The orbitals with a U have less symmetry than the starting structure, and the atoms were free to follow. A run that starts from free atoms' orbitals, with high parallel spins, ends instead in a metal. That lies 2 meV per atom above the lowest state that a search of the orbitals finds, with both on a starting guess that a learned potential had relaxed and DFT hadn't."]}}